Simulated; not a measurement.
{"formula": "Sr2NiRhO6", "space_group": "I4/m", "property": "magnetic ordering temperature, exchange couplings and magnons", "method": {"name": "r²SCAN+U (U = 2.4 eV on Ni) fit to collinear orders' energies, with a classical Monte Carlo", "program": "The DFT code and UppASD 6.0.2", "known_error": "On oxides and fluorides with a U it was mostly too low, and came within a quarter of the measured ordering temperature for 7 of 9 in our first test but only 1 of 11 in a second, where it gave 0.1 to 2 times the measured one, and it was far too high for a ferromagnetic iodide."}, "notes": ["These values belong to the calculated collinear order, which may well not be the real one, and another order would have others.", "The couplings are from the energies of collinear orders, with the relaxed crystal held. 18 runs were made, in cells of up to 40 atoms. The k-meshes have 54 to 144 points. The order's distortion, which is averaged out of the structure, is left out of these runs too. It lowers the calculated order, so the model can understate that order's stability and its ordering temperature.", "The Curie–Weiss temperature is much rougher than an ordering temperature, and can have the wrong sign where couplings compete.", "A coupling's neighbours are the number of such pairs that an atom of its first site has, on average.", "With a U the couplings and magnons may still be too strong. Classical spins order too low, which can hide that in the temperature.", "The remaining notes are on the crystal's structure and ground state.", "r²SCAN+U can choose the wrong magnetic order, or give one to a crystal that really has none."], "caution": "Some of these results are doubtful; see the notes after them.", "structure": {"cell": {"a": 5.5, "c": 7.932}, "sites": [["Sr", "4d", 0, 0.5, 0.25], ["Ni", "2a", 0, 0, 0], ["Rh", "2b", 0, 0, 0.5], ["O", "4e", 0, 0, 0.257], ["O", "8h", 0.2156, 0.2962, 0]], "relaxed_in": "r²SCAN+U (U = 2.4 eV on Ni)", "starting_structure": "a calculated one from the Alexandria database"}, "values": {"neel_temperature_K": null, "mean_field_temperature_K": null, "curie_weiss_temperature_K": 100, "model_keeps_the_order": null, "magnon_bandwidth_meV": null, "mean_spins_with_what_they_induce_μB": {"Ni": 2.0, "Rh": 3.0}, "chief_couplings": [{"pair": "Ni–Rh", "distance_Å": 3.89, "neighbours": 4, "spins": "half opposed", "J_meV": 6.9}, {"pair": "Ni–Rh", "distance_Å": 3.97, "neighbours": 2, "spins": "parallel", "J_meV": 16.3}, {"pair": "Ni–Ni", "distance_Å": 5.5, "neighbours": 4, "spins": "half opposed", "J_meV": -2.8}, {"pair": "Ni–Ni", "distance_Å": 7.78, "neighbours": 4, "spins": "opposed", "J_meV": -10.6}, {"pair": "Rh–Rh", "distance_Å": 5.55, "neighbours": 8, "spins": "half opposed", "J_meV": -2.4}]}, "ground_state": {"method": "r²SCAN+U", "program": "dft", "energy_above_hull_meV_per_atom": 0, "magnetic_order": "antiferromagnetic"}, "notes_on_the_results": {"notes": ["They are fitted to E = −Σ J e·e over pairs of unit vectors, so a positive J favours parallel spins. There are 9 couplings, out to 7.8 Å, which take in those of longer bonds. Of the couplings, 4 are too small to tell from none, and taken as none. The fit misses the energies by 2.0 meV per spin, where those energies span 74 meV per spin. So large a misfit could hide weak couplings that matter, so the results are rough.", "All of one atom's couplings add up to: Ni +75.2, Rh +32.6 meV. In such a sum each counts as positive where it favours this order. In the model, parallel spins lie 15 meV per spin above this order, with the structure held.", "Cooled in UppASD, the model ends in a spiral or canted state, 0.83 meV per spin below this order. That gain is 3.0% of the cooled state's energy. In that state the Ni–Rh pairs at 3.89 Å that are opposed in this order have a mean cosine of +0.17, and the Ni–Rh pairs at 3.89 Å that are parallel in this order have a mean cosine of +0.17. The gain is under twice what the fit misses its own energies by, so it doesn't show which state is really lower.", "In a classical Monte Carlo (UppASD) the cooled state orders at 139 K, against 233 K in mean field. Since that state isn't the collinear order that was calculated, neither of its temperatures is given as a value.", "With the same couplings, quantum spins that all had one S would have mean-field and Curie–Weiss temperatures (S + 1)/S times as large as these classical ones. But the model's moments differ in size, and if the real spins do too, no such factor holds.", "The remaining notes are on the crystal's structure and ground state.", "In its magnetic order, a distortion shifts atoms by up to 0.04 Å, which is averaged out in the structure that is given.", "The crystal has moments on Rh, which has no U, and in our tests on such compounds the gap in r²SCAN+U was typically a third of HSE06's.", "The ground state leaves out spin–orbit coupling, which is strong on Rh, and can change or remove the moments, and with them the order and any gap."]}, "run_times": {"this_property": ["r²SCAN+U single point, 11 runs (spin-polarised): from 10 s (20 atoms, 72 k-points) to 26 s (20 atoms, 96 k-points) on 16 vCPUs (AMD EPYC), summing to 3.3 min.", "r²SCAN+U single point, 7 runs (spin-polarised): from 10 s (10 atoms, 144 k-points) to 22 s (20 atoms, 72 k-points) on 4 vCPUs (AMD EPYC), summing to 2.0 min.", "UppASD, classical Heisenberg Monte Carlo temperature scan with the model's ground state (8 spins and 56 couplings per cell, supercells of some thousands of spins): 54 s on 16 vCPUs (AMD EPYC).", "Together these used 75 vCPU-minutes."]}}